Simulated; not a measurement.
{"formula": "CsLa(SO4)2", "space_group": "P2_1/c", "property": "spin–orbit splittings at the band edges", "method": {"name": "r²SCAN with spin–orbit coupling", "program": "dft", "known_error": "In our tests on 11 semiconductors with no atom heavier than tellurium, r²SCAN's split-off energies were typically 5% under the measured ones (in Carrier and Wei, arXiv:cond-mat/0403409), while its gaps are usually too narrow, and its spin splittings have had only one test against measurement (Sakano et al., arXiv:1205.3005)."}, "notes": ["The bands, and so the gap, were made self-consistent with spin–orbit coupling, with no atom moved.", "The crystal has an inversion, which with time reversal keeps every level twofold, so no band's spins are split.", "Coordinates of k are in the reciprocal axes of the conventional cell.", "The remaining notes are on the crystal's structure and ground state.", "The gap in r²SCAN is typically 20 to 30% too narrow, by our tests."], "structure": {"cell": {"a": 7.975, "b": 5.522, "c": 18.755, "beta": 113.56}, "sites": [["Cs", "4e", 0.0221, 0.2309, 0.3849], ["La", "4e", 0.4944, 0.687, 0.3632], ["S", "4e", 0.2965, 0.2336, 0.2535], ["S", "4e", 0.3483, 0.7566, 0.5213], ["O", "4e", 0.215, 0.0552, 0.7766], ["O", "4e", 0.2222, 0.2113, 0.1679], ["O", "4e", 0.2394, 0.5625, 0.5374], ["O", "4e", 0.264, 0.0095, 0.2886], ["O", "4e", 0.3, 0.7208, 0.9369], ["O", "4e", 0.3112, 0.5083, 0.0506], ["O", "4e", 0.457, 0.1882, 0.9369], ["O", "4e", 0.4981, 0.2185, 0.7809]], "relaxed_in": "r²SCAN", "starting_structure": "a measured one from the Crystallography Open Database"}, "values": {"r²SCAN_gap_without_the_coupling_eV": 5.28, "r²SCAN_gap_with_the_coupling_eV": 5.19, "valence_top_at": "Γ", "conduction_bottom_at": "near k = (0.5, 0.08, 0)", "valence_spin_splitting_meV": 0, "valence_spin_splitting_coefficient_α_eV_Å": 0, "conduction_spin_splitting_meV": 0, "conduction_spin_splitting_coefficient_α_eV_Å": 0}, "ground_state": {"method": "r²SCAN", "program": "dft", "energy_above_hull_meV_per_atom": 0, "magnetic_order": "none"}, "notes_on_the_results": {"notes": ["Without the coupling, neither edge is a threefold level that lies clear of the other bands, so no split-off energy is given."]}, "run_times": {"this_property": ["r²SCAN+SOC single point with band energies (48 atoms, 12 k-points, with a search for the band edges over many further k-points): 39 s on 16 vCPUs (AMD EPYC)."]}}